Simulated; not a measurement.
{"formula": "Ba8Nb7O24", "space_group": "P3m1", "property": "Bader charges", "method": {"name": "r²SCAN, with Bader's analysis of the density", "program": "our DFT code", "known_error": "In our tests on over 100 crystals, our DFT code's and VASP's mean charges of an element differed by 0.01 e in the median, and by about 0.3 e at most, in perchlorates, where our DFT code's match a calculation with all the electrons."}, "notes": ["Sites are numbered by element in the order of the structure's list, and are given only where an element's atoms differ by 0.05 e or more.", "A Bader charge is not an oxidation state: in a salt it's usually smaller, and in an alloy it also counts how the atoms share the space.", "Our own script averages the atoms' charges, and gives any maximum of the density on a bond between two like atoms of a non-metal or metalloid to those atoms.", "Electrons between the atoms, as in an electride, count as an atom's unless the density has a maximum there.", "The remaining notes are on the crystal's structure and ground state.", "Without a U, r²SCAN can turn an insulating oxide or halide with moments into a metal.", "r²SCAN can give a metal moments that are too large, or that the real one lacks, and can choose the wrong order."], "caution": "The crystal's structure or ground state is in some doubt; see the notes after the results.", "structure": {"cell": {"a": 5.858, "c": 19.001}, "sites": [["Ba", "1a", 0, 0, 0], ["Ba", "1a", 0, 0, 0.2234], ["Ba", "1a", 0, 0, 0.6032], ["Ba", "1b", "1/3", "2/3", 0.099], ["Ba", "1b", "1/3", "2/3", 0.487], ["Ba", "1b", "1/3", "2/3", 0.7192], ["Ba", "1c", "2/3", "1/3", 0.3511], ["Ba", "1c", "2/3", "1/3", 0.8641], ["Nb", "1a", 0, 0, 0.4146], ["Nb", "1a", 0, 0, 0.7925], ["Nb", "1b", "1/3", "2/3", 0.291], ["Nb", "1b", "1/3", "2/3", 0.919], ["Nb", "1c", "2/3", "1/3", 0.1576], ["Nb", "1c", "2/3", "1/3", 0.5352], ["Nb", "1c", "2/3", "1/3", 0.6683], ["O", "3d", 0.1641, 0.8359, 0.8435], ["O", "3d", 0.1674, 0.8326, 0.3551], ["O", "3d", 0.49, 0.51, 0.968], ["O", "3d", 0.4968, 0.5032, 0.2345], ["O", "3d", 0.505, 0.495, 0.6016], ["O", "3d", 0.8296, 0.1704, 0.114], ["O", "3d", 0.8362, 0.1638, 0.4759], ["O", "3d", 0.837, 0.163, 0.7247]], "relaxed_in": "r²SCAN", "starting_structure": "a calculated one from the Materials Project"}, "values": {"mean_charges_e": {"Ba": 1.6, "Nb": 2.63, "O": -1.3}, "charges_of_unlike_sites_e": {"Ba1": 1.65, "Ba2": 1.59, "Ba3": 1.58, "Ba4": 1.61, "Ba5": 1.59, "Ba6": 1.61, "Ba7": 1.58, "Ba8": 1.61, "Nb1": 2.62, "Nb2": 2.82, "Nb3": 2.72, "Nb4": 2.72, "Nb5": 2.74, "Nb6": 2.33, "Nb7": 2.44, "O1": -1.3, "O2": -1.33, "O3": -1.22, "O4": -1.33, "O5": -1.32, "O6": -1.23, "O7": -1.34, "O8": -1.34}, "mean_basin_volumes_Å3": {"Ba": 22.1, "Nb": 9.5, "O": 13.4}}, "ground_state": {"method": "r²SCAN", "program": "our DFT code", "energy_above_hull_meV_per_atom": 32, "magnetic_order": "ferromagnetic", "kind_of_order_is_decided_in_this_method": false}, "notes_on_the_results": {"notes": ["The remaining notes are on the crystal's structure and ground state.", "The magnetic order is undecided, since the lowest states are too close to rank with confidence.", "The ground state's Fermi level lies about 1.2 eV above a gap of about 1.9 eV, with 3 electrons between them for every 39 atoms."]}, "run_times": {"this_property": ["Our DFT code, r²SCAN single point with Bader charges (39 atoms, 225 k-points, spin-polarised): 5.0 min on 16 vCPUs (AMD EPYC)."]}}